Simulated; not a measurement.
{"formula": "LiNi2Ge", "space_group": "Fm-3m", "property": "phonon-limited electrical resistivity", "method": {"name": "Harmonic phonons and their coupling to the electrons by linear response in r²SCAN, without spin–orbit coupling, and then the Boltzmann equation, whose result our own script scales to the converged plasma energy", "program": "dft", "known_error": "In our tests it gave 0.35 to 1.6 times the measured resistivities of 37 compounds, and typically 0.85 times."}, "notes": ["The mesh of phonons stands for a supercell 16 Å wide. The electrons' smearing of 0.4 eV, with which the phonons were calculated, can hide a weak charge-density wave. For the sums over the Fermi surface, the phonons and their coupling were interpolated onto a much denser mesh.", "The wire is a square one along an edge of the cubic cell, whose walls scatter every electron diffusely. Wires in other directions may differ: in our two tests on cubic metals, they gave up to 7% more in NiAl, and about twice as much in ReO₃.", "Spin fluctuations are left out, and if they are strong here they would add to the resistivity.", "In our tests on 20 superconductors, λ in r²SCAN was typically 1.5 times the value inferred from experiment."], "structure": {"cell": {"a": 5.617}, "sites": [["Li", "4a", 0, 0, 0], ["Ni", "8c", 0.25, 0.25, 0.25], ["Ge", "4b", 0.5, 0.5, 0.5]], "relaxed_in": "r²SCAN", "starting_structure": "a calculated one from the Materials Project"}, "values": {"resistivity_300K_microohm_cm": 9.5, "resistivity_rise_300K_percent_per_K": 0.36, "resistivity_77K_microohm_cm": 1.6, "resistivity_of_8nm_wire_along_best_of_three_axes_300K_microohm_cm": 20, "current_weighted_mean_free_path_300K_nm": 10, "drude_lifetime_300K_fs": 12, "electronic_thermal_conductivity_by_wiedemann_franz_300K_W_per_m_K": 77, "plasma_energy_eV": 6.5, "root_mean_square_fermi_speed_1e6_m_per_s": 0.55, "states_of_both_spins_at_fermi_level_per_eV_per_atom": 0.59, "electron_phonon_coupling_lambda": 0.36, "transport_electron_phonon_coupling": 0.39, "phonon_energy_below_which_half_of_the_transport_coupling_lies_meV": 16, "phonon_energy_below_which_half_of_the_resistivity_at_77K_lies_meV": 13}, "ground_state": {"method": "r²SCAN", "program": "dft", "energy_above_hull_meV_per_atom": 6, "magnetic_order": "none"}, "notes_on_the_results": {"notes": ["In μΩ cm, the resistivity is 1207 times the transport coupling, λ_tr, over the square of the plasma energy in eV, times 0.96 for how fully 300 K excites the phonons, and times 0.89 for the rest: the current favours the states that scatter least, and the bands change within kT of the Fermi level. The rise with temperature and the value at 77 K are by Ziman's formula, which at 77 K lay 10 to 80% above the full Boltzmann equation in our tests.", "The mean free path isn't scaled to the converged plasma energy, and its convergence with the mesh for the Fermi surface wasn't checked. With an eighth of the points on the mesh for the Fermi surface, the resistivity comes out 1% higher, and the wire's differs by 1%. The full mesh's density of states is within 3% of the converged one. There were 2 runs, in which the phonons' mesh, the k-points and the Fermi surface's mesh stood for supercells of the following widths. At 12, 36 and 95 Å, the softest phonons depended much on their interpolation, and λ was 0.37. The run at 16, 32 and 111 Å gave this result. Plainly interpolated, some phonons would be imaginary, and only their correction on a finer mesh of k-points makes them real, so λ is rougher than usual."]}, "run_times": {"this_property": ["r²SCAN single point (4 atoms, 6×6×6 k-mesh): 4 s on 4 vCPUs (Intel Xeon 6975P-C).", "r²SCAN relaxation, 2 runs (4 atoms, 4 steps): 8 s (1,024 k-points) and 11 s (17×17×17 k-mesh) on 4 vCPUs (Intel Xeon).", "r²SCAN DFPT electron–phonon coupling with its ground state, Boltzmann resistivity and Eliashberg equations, 2 runs (4 atoms): 3.7 min (8×8×8 k-mesh, 4×4×4 q-mesh, 28×28×28 fine k- and q-mesh) and 5.8 min (9×9×9 k-mesh, 3×3×3 q-mesh, 24×24×24 fine k- and q-mesh) on 16 vCPUs (AMD EPYC).", "Together these used 2.6 vCPU-hours."]}}